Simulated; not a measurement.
{"formula": "BiGa2S4", "space_group": "P4/nnc", "property": "lattice thermal conductivity", "of": {"temperature_K": 600}, "method": {"name": "the phonons' Boltzmann equation with three-phonon, four-phonon and isotope scattering, and wave-like tunnelling between branches, on forces from r²SCAN", "program": "The DFT code, phono3py 4.13 and FourPhonon 1.3, with our own scripts for the force constants", "known_error": "In our test of r²SCAN near 300 K on 7 crystals with such strongly damped phonons, it was typically a factor of 1.4 from the measured value, and mostly too low."}, "notes": ["The crystal is taken as perfectly ordered, and any mixing of its elements on one kind of site, as in a solid solution, would usually lower the conductivity, and greatly if their masses differ widely.", "The conductivity is a mean over directions, for the perfect lattice as it is at 0 K, whether or not that survives to this temperature.", "The force constants were fitted to the forces in 50 randomly displaced supercells, with Born charges found by perturbation theory with r²SCAN.", "The strongest bonds set the cubic forces' share, which says little of a loosely held atom.", "The carriers' medians are weighted by the heat that each mode carries, and that of the free path needn't be the product of the other two. These medians follow whichever modes still carry the heat, so more scattering can raise them.", "The carriers' speed along a direction is only its part that way, and the figures that name no direction are of the mean.", "Branches are counted from the lowest at each wavevector.", "The phonons' mesh has 245 wavevectors, and a listed mode's share of the heat is that of all its equivalent wavevectors together. The modes nearest Γ also stand for the longer waves that the mesh misses, so their shares, and those of the lowest frequencies, depend on the mesh.", "Tunnelling between branches is in the conductivity, and is left out of the shares of the heat and of the medians.", "The grains' walls are taken to scatter every phonon. The values by axis within one grain have the bulk crystal's tunnelling.", "An element's sites are numbered in the order in which the structure lists them.", "Wavevectors q are in the reciprocal axes of the conventional cell.", "The vibrations are calculated without spin–orbit coupling, which can shift them with such heavy atoms.", "The remaining notes are on the crystal's structure and ground state.", "Without spin–orbit coupling, the gap in r²SCAN of a compound of Pb, Bi or Po can be far wider than the real one, as it is in PbTe and Bi₂Te₃.", "With spin–orbit coupling a gap in r²SCAN is usually too narrow, so it needn't be nearer the real one than the gap without."], "caution": "Some of these results are doubtful; see the notes after them.", "values": {"conductivity_W_per_m_K": 2.2, "conductivity_by_axis_W_per_m_K": {"a": 1.6, "b": 1.6, "c": 3.5}, "isotopically_pure_conductivity_W_per_m_K": 2.3, "conductivity_in_100_nm_grains_W_per_m_K": 1.6, "conductivity_by_axis_within_one_100_nm_grain_W_per_m_K": {"a": 1.1, "b": 1.1, "c": 2.6}, "frequency_below_which_heat_is_carried_in_100_nm_grains_cm-1": {"50%": 46, "90%": 122}, "percent_of_heat_by_the_lowest_three_branches_in_100_nm_grains": 43, "lattice_thermal_diffusivity_mm2_per_s": 1.4, "isochoric_heat_capacity_MJ_per_m3_K": 1.62, "heat_carriers": {"median_free_path_nm": 27, "median_speed_km_per_s": 2.0, "median_lifetime_ps": 14, "percent_of_heat_capacity_that_carries_half_the_heat": 1.0}, "heat_carriers_along_the_best_direction": {"median_speed_km_per_s": 2.4, "median_lifetime_ps": 8.4, "percent_of_heat_capacity_that_carries_half_the_heat": 0.75}, "heat_carriers_along_the_worst_direction": {"median_speed_km_per_s": 1.5, "median_lifetime_ps": 23, "percent_of_heat_capacity_that_carries_half_the_heat": 0.34}, "frequency_below_which_heat_is_carried_cm-1": {"50%": 32, "90%": 105}, "percent_of_heat_by_frequency_cm-1": {"0 to 20": 14, "20 to 40": 43, "40 to 60": 8, "60 to 80": 5, "80 to 100": 16, "100 to 120": 5, "120 to 140": 4, "over 140": 5}, "percent_of_heat_by_branch": {"1": 18, "2": 20, "3": 19, "4": 5, "5": 2, "6": 1, "7 to 84": 35}, "modes_that_carry_the_most_heat": [{"branch": 3, "at": "q = (1/7, 0, 1/5)", "equivalent_wavevectors": 8, "frequency_cm-1": 28, "speed_km_per_s": 2.9, "lifetime_ps": 34, "percent_of_heat": 4.4}, {"branch": 3, "at": "q = (0, 0, 1/5)", "equivalent_wavevectors": 2, "frequency_cm-1": 24, "speed_km_per_s": 3.9, "lifetime_ps": 74, "percent_of_heat": 4.3}, {"branch": 2, "at": "q = (1/7, 0, 0)", "equivalent_wavevectors": 4, "frequency_cm-1": 11, "speed_km_per_s": 1.8, "lifetime_ps": 110, "percent_of_heat": 3.6}, {"branch": 2, "at": "q = (1/7, 0, 1/5)", "equivalent_wavevectors": 8, "frequency_cm-1": 21, "speed_km_per_s": 2.3, "lifetime_ps": 44, "percent_of_heat": 3.5}, {"branch": 3, "at": "q = (1/7, 0, 0)", "equivalent_wavevectors": 4, "frequency_cm-1": 21, "speed_km_per_s": 3.2, "lifetime_ps": 35, "percent_of_heat": 3.2}, {"branch": 3, "at": "q = (1/7, 1/7, 1/5)", "equivalent_wavevectors": 8, "frequency_cm-1": 31, "speed_km_per_s": 2.6, "lifetime_ps": 27, "percent_of_heat": 2.5}, {"branch": 1, "at": "q = (1/7, 0, 1/5)", "equivalent_wavevectors": 8, "frequency_cm-1": 14, "speed_km_per_s": 1.6, "lifetime_ps": 58, "percent_of_heat": 2.2}, {"branch": 1, "at": "q = (1/7, 0, 0)", "equivalent_wavevectors": 4, "frequency_cm-1": 10, "speed_km_per_s": 1.5, "lifetime_ps": 100, "percent_of_heat": 2.2}], "heat_capacity_weighted_anharmonic_linewidth_percent_of_frequency": 4.1, "cubic_forces_at_classical_thermal_displacements_percent_of_harmonic": 25, "four_phonon_percent_of_heat_carrying_phonons_scattering": 14, "tunnelling_percent_of_conductivity": 10}, "structure": {"origin_choice": 2, "cell": {"a": 7.594, "c": 12.113}, "sites": [["Bi", "4e", 0.25, 0.25, 0.1201], ["Ga", "4c", 0.25, 0.75, 0.75], ["Ga", "4d", 0.25, 0.75, 0], ["S", "16k", 0.0891, 0.5903, 0.6252]], "relaxed_in": "r²SCAN", "starting_structure": "a calculated one from the Materials Project"}, "ground_state": {"method": "r²SCAN", "program": "dft", "energy_above_hull_meV_per_atom": 0, "magnetic_order": "none"}, "notes_on_the_results": {"notes": ["The conductivity would be 15% higher without four-phonon scattering, and 1% lower in the relaxation-time approximation.", "Our own correction for the longest sound waves, which phono3py's mesh samples poorly, gives 12% of the conductivity.", "Tunnelling isn't calculated again for the mean values without four-phonon scattering, with one isotope of each element and in grains, but is held at 0.23 W/(m K).", "By the fitted force constants, the lowest optical mode at Γ is 35 cm⁻¹, moving the atoms mostly perpendicular to c, with 69% of its kinetic energy on Bi, 16% on S and 15% on Ga (11% on Ga1); and the lowest mode of the waves that double the cell, at Z, is 24 cm⁻¹, moving the atoms mostly perpendicular to c, with 54% of its kinetic energy on Bi, 23% on Ga (13% on Ga1 and 11% on Ga2) and 22% on S. Under 40 cm⁻¹ the fit can be off by tens of cm⁻¹, and can hide a weak instability.", "At 600 K its phonons are strongly damped. Heat then also shifts their frequencies, which is left out, and can change the value by a third or more.", "A separate calculation of its harmonic spectrum, by frozen waves, found no imaginary mode at its own wavevectors."]}, "run_times": {"this_property": ["Drawing of randomly displaced supercells: 3 s on 4 vCPUs (Intel Xeon).", "r²SCAN single point, 54 runs: from 15 s (84 atoms, 4 k-points) to 99 s (140 atoms, 2×2×2 k-mesh) on 16 vCPUs (AMD EPYC), summing to 32 min.", "r²SCAN DFPT permittivity and Born charges with their ground state (28 atoms, 18 k-points, further k-points of its own for the field's response): 43 s on 16 vCPUs (AMD EPYC).", "phono3py and FourPhonon, phonon Boltzmann transport with three-phonon scattering and randomly sampled four-phonon processes, after a fit of force constants to given forces (28 atoms, 245 three-phonon q-points): 6.1 min on 16 vCPUs (AMD EPYC).", "Together these used 10 vCPU-hours."]}}